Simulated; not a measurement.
{"formula": "TaCo2", "space_group": "Fd-3m", "property": "relaxed structure and ground state", "method": {"name": "vdW-DF2", "program": "VASP 6.6.1", "in_general": "The crystal is relaxed with density functional theory in VASP, a plane-wave PAW code, using vdW-DF2, a nonlocal van der Waals functional, with spin. DFT starts from a learned potential's guess (PET-MAD or PET-OMat) where that lies near the starting structure, and from the starting structure too where the guess goes far. A few collinear magnetic orders are tried wherever a moment survives, and the relaxation keeps the starting symmetry unless such an order lowers it. All this is at 0 K, for perfectly ordered crystals, without zero-point energy, spin–orbit coupling or a Hubbard U. VASP gives the energies, forces and stresses, and our own optimiser moves the atoms and the cell, with the stress corrected for the finite cutoff.", "caveats": ["This functional's exchange is a GGA's, which makes a magnetic insulator's gap far too narrow, or closes it. In our test rev-vdW-DF2 gave NiCl₂ 1.0 eV, where HSE06 gave 4.2."]}, "notes": ["This functional's exchange is a GGA's, which makes a magnetic insulator's gap far too narrow, or closes it. In our test rev-vdW-DF2 gave NiCl₂ 1.0 eV, where HSE06 gave 4.2."], "caution": "Some of these results are doubtful; see the notes after them.", "values": {"volume_Å3_per_atom": 13.46, "density_g_per_cm3": 12.29, "formation_energy_eV_per_atom": -0.186, "band_gap_eV": 0.0, "magnetic_order": "ferromagnetic", "net_spin_moment_μB_per_formula_unit": 0.54, "largest_atomic_spin_moment_μB": 0.3}, "structure": {"origin_choice": 2, "cell": {"a": 6.861}, "sites": [["Ta", "8a", 0.125, 0.125, 0.125], ["Co", "16d", 0.5, 0.5, 0.5]], "relaxed_in": "vdW-DF2", "starting_structure": "a measured one from the Crystallography Open Database", "before_relaxation": {"space_group": "Fd-3m", "origin_choice": 2, "cell": {"a": 6.71}, "sites": [["Ta", "8a", 0.125, 0.125, 0.125], ["Co", "16d", 0.5, 0.5, 0.5]]}}, "measured": ["Measured at an unlisted temperature: a = 6.710 Å (Dopovidi Akademii Nauk Ukrains'koi RSR, Seriya A: Fiziko-Tekhnichni ta Matematichni Nauki, page 852, 1971; COD 1525074). The relaxed volume is 6.9% larger."], "notes_on_the_results": {"notes": ["Relaxed TaCo₂: space group Fd-3m, 6 atoms in the primitive cell, 13.46 Å³ per atom, 12.29 g/cm³", "Neighbours: Ta has 12 Co at 2.84 Å and 4 Ta at 2.97 Å. Co has 6 Co at 2.43 Å and 6 Ta at 2.84 Å [icosahedron].", "Formation energy: −0.186 eV per atom, from bcc Ta (space group Im-3m) and ferromagnetic hcp Co (space group P6_3/mmc).", "Magnetism: undecided, since the lowest states are too close to rank with confidence. One has no moments, and the results here are for another, which is ferromagnetic, with a net moment of 0.54 μB per formula unit (μ₀M = 0.157 T). The moments within atomic spheres, whose radii are about 0.4 of each atom's shortest bond and so grow with it, are Ta −0.04, Co 0.30 μB. DFT often gives a metal weak moments that the real one lacks, so these may not be real.", "This is the lowest state found from seven collinear starts. On the structure relaxed from parallel spins, rougher runs with fewer k-points give the states these energies in meV per Co: parallel, 0; no moments, +4.1. With the full k-points, and relaxed only where that promised a gain, the best other state lies 3.1 meV per Co higher.", "Band gap (vdW-DF2): none, so it is a metal. The density of states at the Fermi level, averaged over about 0.1 eV, is 1.51 per eV per atom. Its spin polarisation is 26%, in favour of the minority spin."]}, "run_times": {"this_calculation": ["VASP, vdW-DF2 single point, 12 runs: from 35 s (6 atoms, 7×7×7 k-mesh, light settings) to 5.7 min (12 atoms, 256 k-points, spin-polarised, light settings) on 16 vCPUs, summing to 24 min.", "The learned potential PET-OMat, finite-difference Hessian to precondition DFT's relaxation (6 atoms): 9 s on 4 vCPUs (Intel Xeon).", "VASP, vdW-DF2 relaxation (6 atoms, 6×6×6 k-mesh, spin-polarised, 3 steps): 2.8 min on 16 vCPUs (AMD EPYC).", "VASP, vdW-DF2 single point with band energies (6 atoms, 8×8×8 k-mesh, bands at 68 k-points, spin-polarised): 2.9 min on 16 vCPUs (Intel Xeon).", "Together these used 8.0 vCPU-hours."]}}